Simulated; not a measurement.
{"formula": "AgZn", "space_group": "Cm", "property": "relaxed structure and formation energy", "method": {"name": "r²SCAN", "program": "dft", "known_error": "On alloys and other crystals with few anions or none in our tests, it missed measured formation enthalpies by 0.05 eV per atom and volumes by 1.5% on average. Its competing phases and elements may have used any of our builds. Put on one zero, their energies agreed within 0.13 meV per atom in nine of ten, but about one magnetic run in fifty ended in another state."}, "notes": ["The hull is built from a list of measured and predicted phases of these elements, in the same method. Most of those were relaxed by a learned potential and then loosely by DFT, which in a few left the potential's cell as it was.", "In our tests the cohesive energies of 22 transition metals missed by 0.4 eV per atom on average, and a compound carries its elements' errors in proportion.", "The states at the Fermi level are averaged over about 0.1 eV.", "A label such as Ag1 counts that element's sites, in the structure's order.", "The formation energy is relative to fcc Ag and hcp Zn."], "caution": "Some of these results are doubtful; see the notes after them.", "structure": {"cell": {"a": 9.806, "b": 2.954, "c": 6.839, "beta": 109.55}, "sites": [["Ag", "2a", 0, 0, 0], ["Ag", "2a", 0.0218, 0, 0.5784], ["Ag", "2a", 0.3348, 0, 0.2289], ["Zn", "2a", 0.3191, 0, 0.6615], ["Zn", "2a", 0.6423, 0, 0.3453], ["Zn", "2a", 0.7019, 0, 0.8901]], "relaxed_in": "r²SCAN", "before_relaxation": {"source": "a calculated one from the Alexandria database", "space_group": "Cm", "cell": {"a": 9.786, "b": 2.971, "c": 7.151, "beta": 110.57}, "sites": [["Ag", "2a", 0, 0, 0], ["Ag", "2a", 0.0181, 0, 0.5746], ["Ag", "2a", 0.333, 0, 0.2246], ["Zn", "2a", 0.3165, 0, 0.6643], ["Zn", "2a", 0.6417, 0, 0.3458], ["Zn", "2a", 0.6997, 0, 0.8891]]}}, "values": {"formation_energy_eV_per_atom": -0.037, "energy_above_hull_meV_per_atom": 12, "cohesive_energy_eV_per_atom": 2.21, "band_gap_eV": 0.0, "states_at_fermi_level_per_eV_per_atom": 0.22, "unenhanced_sommerfeld_coefficient_mJ_per_K2_per_mol_of_atoms": 0.52, "density_g_per_cm3": 9.25, "volume_Å3_per_atom": 15.56, "magnetic_order": "none", "dimensions_of_bonding": 3, "is_polar": true, "nearest_neighbours_Å": {"Zn–Zn": 2.67, "Ag–Zn": 2.69}, "neighbours": {"Ag1": "7 Zn at 2.74 to 2.82 Å and 6 Ag at 2.95 to 3.13 Å", "Ag2": "7 Zn at 2.69 to 2.78 Å and 5 Ag (2 at 2.89, 2 at 2.95 and 1 at 2.96 Å) [anticuboctahedron]", "Ag3": "6 Zn at 2.69 to 3.01 Å and 7 Ag at 2.89 to 3.13 Å", "Zn1": "6 Zn (2 at 2.67, 2 at 2.71 and 2 at 2.95 Å) and 6 Ag at 2.69 to 3.01 Å [anticuboctahedron]", "Zn2": "4 Zn (2 at 2.71 and 2 at 2.95 Å) and 7 Ag (4 at 2.72, 2 at 2.74 and 1 at 2.85 Å)", "Zn3": "4 Zn (2 at 2.67 and 2 at 2.95 Å) and 7 Ag at 2.69 to 2.77 Å"}, "lowest_mixture_of_other_formulas": [{"formula": "Ag6Zn7", "space_group": "R-3m", "share_of_atoms": 0.812, "formation_energy_eV_per_atom": -0.052, "structure_is_from": "Alexandria"}, {"formula": "Ag2Zn", "space_group": "P-62m", "share_of_atoms": 0.188, "formation_energy_eV_per_atom": -0.038, "structure_is_from": "Alexandria"}], "energy_above_that_mixture_meV_per_atom": 12}, "measured": ["Measured on ZnAg (phase not stated): band gap 0 eV (metallic, no gap).", "Measured on AgZn (Pm-3m): formation enthalpy -0.068 eV/atom.", "Measured on AgZn (β-brass (B2), Pm-3m): formation enthalpy -6.27 kJ/mol, or -0.0325 eV/atom (298 K).", "Measured on AgZn (phase not stated): formation enthalpy -14.2 kJ/mol (298 K).", "Measured on ZnAg (Pm-3m): volume 15.72 Å³/atom (diffraction)."], "notes_on_the_results": {"notes": ["DFT reaches this structure both by itself and after a learned potential has taken the relaxation's first steps. No distortion of lower symmetry was looked for, except any that an order of spins or orbitals brings, so the crystal may be unstable against one.", "Another structure of this formula, one from the Materials Project in space group Pm, lies 3 meV per atom below the crystal, which counts as a tie, and has nearly the same volume.", "Another structure of this formula, a measured one (COD 9008800) in space group Pm-3m, lies 5 meV per atom above the crystal, which counts as a tie, and has nearly the same volume.", "No lower state came from starting with parallel spins."]}, "run_times": {"relaxation_and_ground_state": ["The learned potential PET-MAD, first guess at the structure, which DFT may not use (6 atoms): 11 s on 4 vCPUs (AMD EPYC).", "r²SCAN single point, 6 runs (6 atoms): from 14 s (400 k-points, light settings) to 36 s (972 k-points) on 4 vCPUs (Intel Xeon), summing to 2.2 min.", "r²SCAN relaxation, 2 runs (6 atoms): 15 s (972 k-points, 4 steps) and 21 s (480 k-points, 7 steps) on 16 vCPUs (Intel Xeon).", "r²SCAN relaxation (6 atoms, 144 k-points, 5 steps): 12 s on 4 vCPUs (AMD EPYC).", "r²SCAN single point with band energies (6 atoms, 540 k-points, bands at 614 k-points): 43 s on 16 vCPUs (Intel Xeon).", "Together these used 32 vCPU-minutes."]}}